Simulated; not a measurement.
{"formula": "LaCoGa", "space_group": "P2_1/c", "property": "orbital make-up of the electronic states", "method": {"name": "r²SCAN, with Löwdin's projections of the states", "program": "our DFT code", "known_error": "In our tests on 61 crystals, our DFT code and VASP agreed within 0.05 eV on a centre and 1 point on a share nine times in ten, but another choice of orbitals often changes a share by 10 to 60% of itself, and typically moves a centre by 0.1 eV, or by 0.3 for an early metal's d and 0.7 for a metal's p."}, "notes": ["Our DFT code projects the states on free atoms' orbitals, made orthogonal by Löwdin's method, and our own script averages over energy, so counts and shares are approximate.", "A shell's centre is the mean energy of the middle 80% of its filled states, over all its element's atoms, and its marks are the means around their 10% and 90% points. Its count includes its share of the bonds, so a formally empty shell has one too.", "Energies are from the Fermi level, and states are counted down to −12 eV, or −17 for La 5d, Ga 4s and Ga 4p. A shell may have gaps between its marks, so its centre is a mean and needn't be a level. Weight in a distant band can pull a mark far out, and the centre too.", "Densities of states are of both spins, and are converged to about 5%, except beside narrow peaks and in dips. Those at the Fermi level are averaged over about 0.1 eV, so beside a steep edge they take in its tail.", "The rest of the states lies in shells that aren't named, such as most elements' outer s, or in no orbital, as between the atoms. Most metals' empty p shells aren't projected on, so their neighbours' counts and shares take in part of that weight.", "The d shell of La is wide enough to take in part of the neighbours' states, so its weight in the filled states and at the Fermi level can be too high.", "The f shell of La is empty in the free atom, so its count is mixed in from other states, and its weight in the filled states and at the Fermi level depends much on the projection.", "The remaining notes are on the crystal's structure and ground state.", "r²SCAN puts the magnetic metals Cr, Fe and Co too low in energy beside many of their compounds, so one that has been made can seem unstable, most of all where that element is among its competing phases."], "caution": "The crystal's structure or ground state is in some doubt; see the notes after the results.", "values": {"filled_shells": {"La 5d": {"electrons_per_atom": 2.3, "centre_eV": -2.21, "lower_mark_eV": -5.8, "upper_mark_eV": -0.5}, "La 4f": {"electrons_per_atom": 0.3, "centre_eV": -1.28, "lower_mark_eV": -2.9, "upper_mark_eV": -0.3}, "Co 3d": {"electrons_per_atom": 7.9, "centre_eV": -1.56, "lower_mark_eV": -2.6, "upper_mark_eV": -0.6}, "Ga 4s": {"electrons_per_atom": 1.2, "centre_eV": -6.42, "lower_mark_eV": -7.4, "upper_mark_eV": -4.0}, "Ga 4p": {"electrons_per_atom": 2.2, "centre_eV": -2.1, "lower_mark_eV": -4.9, "upper_mark_eV": -0.4}}, "states_at_the_fermi_level_per_eV_per_atom": 0.62, "mean_states_per_eV_per_atom_in_ranges_from_the_fermi_level": {"−1.5 to 0 eV": 1.28, "−0.3 to 0 eV": 0.78, "0 to 0.3 eV": 0.52, "0 to 1.5 eV": 0.55}, "shares_at_the_fermi_level_percent": {"Co 3d": 36, "Ga 4p": 29, "La 5d": 22, "La 4f": 5, "Ga 4s": 2, "the rest": 7}, "states_at_the_fermi_level_per_eV_per_atom_of_its_element": {"La 5d": 0.41, "La 4f": 0.084, "Co 3d": 0.67, "Ga 4s": 0.03, "Ga 4p": 0.55}}, "structure": {"cell": {"a": 6.034, "b": 6.19, "c": 8.499, "beta": 128.57}, "sites": [["La", "4e", 0.1808, 0.1402, 0.3988], ["Co", "4e", 0.3433, 0.6288, 0.3398], ["Ga", "4e", 0.3361, 0.6422, 0.6177]], "relaxed_in": "r²SCAN", "starting_structure": "a calculated one from the Alexandria database"}, "ground_state": {"method": "r²SCAN", "program": "our DFT code", "energy_above_hull_meV_per_atom": 69, "magnetic_order": "none"}, "notes_on_the_results": {"notes": ["Within 1.5 eV of the Fermi level the density of states, per eV and atom and averaged over about 0.1 eV, is highest (1.97) at −1.20 eV. It stays above half of that from −2.73 to −0.78 eV, which reaches beyond those 1.5 eV. Within 1.5 eV of the Fermi level it is lowest (0.31) at +0.70 eV.", "The remaining notes are on the crystal's structure and ground state.", "Another structure of this formula, one built by analogy with a form of CeCoGa, in space group C2/m, lies 12 meV per atom below the crystal."]}, "run_times": {"this_property": ["Our DFT code, r²SCAN single point with density of states (12 atoms, 6×6×6 k-mesh, 1,210-point k-mesh for the density of states): 49 s on 16 vCPUs (AMD EPYC)."]}}